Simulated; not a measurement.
{"formula": "AgBiSe2", "space_group": "R-3m", "property": "point defect", "of": {"defect": "interstitial Ag"}, "method": {"name": "HSE06 supercell at one k-point, with the atoms held where r²SCAN left them after a search in PBEsol, and corrected for its size", "program": "VASP 6.6.1, with our DFT code for the band gap and the permittivities, and pydefect 0.10.1 for the correction"}, "notes": ["Charges from +3 to −1 were calculated, in a supercell of 48 atoms whose images lie 10.9 Å apart. There, at one mean-value k-point, away from Γ, VASP relaxed nine defect structures with PBEsol, and then, with r²SCAN, the best at each charge that the defect held. A relaxation stops, often at its first step in the second functional, once it is predicted to gain under 4 meV more in the first or 8 meV in the second, and that gain is counted. One that runs out of steps may have up to 50 meV left. The size correction (after Kumagai and Oba) uses a static permittivity of 41 to 105 by axis.", "Where Ag has a partly filled d or f shell, its levels are less sure, since its structures and spins come from semilocal functionals, and a hybrid too can misplace such a shell.", "Only its likeliest places were calculated, so a lower one may have been missed. Only the nearest neighbours are listed, so longer bonds may be left out.", "A shallow level's depth isn't the hybrid's own, since the model takes its mass and permittivity from the study in r²SCAN.", "The remaining notes are on the crystal's structure and ground state.", "A measured crystal that otherwise matches it is reported with a distortion to a lower symmetry, which the calculated one lacks.", "r²SCAN puts Cu's and Ag's filled d levels too high, so such a compound's gap is typically 0.6 to 1.1 eV too narrow, and can close.", "With spin–orbit coupling a gap in r²SCAN is usually too narrow, so it needn't be nearer the real one than the gap without."], "caution": "Some of these results are doubtful; see the notes after them.", "values": {"host_band_gap_eV": 0.72, "stable_charges": [1, 0], "transition_levels": [{"charges": "+1/0", "above_valence_band_eV": 0.72, "below_conduction_band_eV": 0.0, "kind": "shallow donor"}]}, "structure": {"cell": {"a": 4.171, "c": 19.801}, "sites": [["Ag", "3a", 0, 0, 0], ["Bi", "3b", 0, 0, 0.5], ["Se", "6c", 0, 0, 0.2538]], "relaxed_in": "r²SCAN", "starting_structure": "a measured one from the Crystallography Open Database"}, "ground_state": {"method": "r²SCAN", "program": "our DFT code", "energy_above_hull_meV_per_atom": 0, "magnetic_order": "none"}, "notes_on_the_results": {"notes": ["VASP then ran HSE06 on two of the defect's structures and on the perfect cell, with the atoms held. Those are the states that were stable in r²SCAN or might become so, with any other spin that lay lowest in PBEsol but that neither of the two could hold, and the hybrid hasn't tested any other charge. The valence-band top is the perfect cell's highest level, moved by r²SCAN's step from its k-point to the true top, and the gap of 0.7 eV is HSE06's by our DFT code. These values leave out spin–orbit coupling, which narrows the ground state's gap by 0.28 eV.", "As the Fermi level rises through the gap, the defect's charge goes from +1 to 0. (+1/0) is shallow: no deeper state of its electron was found, and a hydrogen-like model with a calculated band mass of 0.19 free-electron masses binds it by under 0.01 eV. No negative state was found to be stable in the gap.", "Counting from the valence-band top, the study from r²SCAN's energies, in the same gap, has (+1/0) shallow, under 0.01 eV from the conduction-band bottom by a hydrogen-like model.", "At a charge of +1, it has 4 Se at 2.51 to 2.71 Å, 3 Ag at 2.78 to 2.82 Å and 1 Bi at 3.01 Å.", "In HSE06 some of the charge is in a band at a charge of 0, so that state is left out.", "These further numbers aren't settled. A state at a charge of 0 isn't counted, since some of the charge is in a band. If it is counted, then by HSE06's own states, at +1 and 0, (+1/0) lies 0.11 eV inside the conduction band. The energy of so spread an electron depends on the cell. At its one k-point, the perfect crystal's lowest empty level lies 0.40 eV above the conduction-band bottom, and the electron gains up to 0.11 eV by exchange with itself.", "The remaining notes are on the crystal's structure and ground state.", "The crystal's relaxation began in space group P-3m1 with 12 atoms in the primitive cell, and ended within 0.03 Å of the higher symmetry of space group R-3m.", "Learned potentials relaxed some other structures of this formula and put them higher, and DFT didn't calculate them, so one may still be lower."], "on_the_method": {"known_error": "This sort of defect wasn't checked systematically, but donors' levels deeper than 0.1 eV were 0.3 eV from measured ones on average, and anion vacancies' 0.5 eV."}}, "run_times": {"this_property": ["Our DFT code, HSE06 single point with band energies (4 atoms, 196 k-points, bands at 7 k-points): 80 s on 16 vCPUs (AMD EPYC).", "Our DFT code, HSE06 single point (4 atoms, 196 k-points): 23 s on 16 vCPUs (AMD EPYC).", "Our DFT code, r²SCAN single point with band energies (4 atoms, 196 k-points, bands at 4 k-points): 7 s on 4 vCPUs (AMD EPYC).", "Our DFT code, r²SCAN DFPT Γ-point phonons, permittivity and Born charges with their ground state (4 atoms, 256 k-points, 1,372-point k-mesh for the density and further k-points of its own for the field's response): 53 s on 16 vCPUs (AMD EPYC).", "pydefect, finite-size charge corrections, 10 runs: 2 to 3 s each on 4 vCPUs, summing to 27 s.", "Its runs, timed or not, include those on the perfect crystal, and the semilocal search for the defect's structures."]}}